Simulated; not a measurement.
{"series": "A free film of polar orthorhombic (Pca2₁) HfO2 with (001) faces, 6 layers of cations thick, at its crystal's own lattice, with n × (NH3 taken up) on each face of the cell", "what_changes": "the number n", "about": "These values are gathered from the members' own records, and the series may have further members that aren't given here. A pair of members is compared in the methods that have both. The methods disagree on it if two put it in opposite orders, each by more than any stated margin, and it's otherwise too close to tell if one is within that margin. Signs are counted likewise. A percentage is null where the mean size is within the margin. Agreement between methods doesn't show that they're right.", "quantities": [{"quantity": "the film's energy over the compound's usual crystal, against free NH3 at 0 K, in meV per cation", "methods_and_checks": ["Single points, in VASP unless another code is named, on r²SCAN+rVV10 structures that the learned potential PET-MAD searched, at 0 K with static nuclei. One-shot HSE06 is HSE06's energy and levels on r²SCAN+rVV10's orbitals, without self-consistency. r²SCAN+rVV10's adsorption energies of water, with no vibrations, against 10 heats measured on oxides' powders: 39% off on average (our mark is 25%), and 10 are too large in size; the changes between them are 59% off (mark 50%), and 26 of 33 go the right way. This missed our marks. r²SCAN+rVV10's adsorption energies of water and ammonia, with no vibrations, against 6 from thermal desorption off single faces of TiO2 and MgO: 24% off on average (our mark is 25%), and 5 are too large in size; the changes between them are 40% off (mark 50%), and 6 of 6 go the right way. This met our marks. r²SCAN+rVV10's surface energies with water, against 7 measured on powders: 62% off on average (our mark is 25%), and 0 are too large in size; the changes between them are 92% off (mark 50%), and 13 of 17 go the right way. This missed our marks. A search with twice the effort, from another seed, found a lower form, by over 0.02 J/m², in 3 of 34 films with an ending or moved ions that keep their phase. The largest gain was 0.09 J/m², or 8% of their mean surface energy. The records give the forms so found, but a film with no such start may have missed as much."], "members": [{"member": "n = 1", "note": "It has left its phase, as it was cut, and its middle fits the monoclinic (P2₁/c) crystal.", "r²SCAN+rVV10": 312.8, "r²SCAN": 274.5, "PBEsol": 246.9, "LDA": 244.3, "one-shot HSE06": 260.5, "HSE06": 258.7}, {"member": "n = 2", "note": "It has left its phase, as it was cut, and its middle fits the monoclinic (P2₁/c) crystal. The first empty level of the film lies so near the vacuum's that it may be a state of the vacuum.", "r²SCAN+rVV10": 198.9, "r²SCAN": 205.9, "PBEsol": 153.7, "LDA": 47.0, "one-shot HSE06": 231.1, "HSE06": 228.7}], "agreement": {"margin": 3.0, "all methods": {"on_each_member's_sign": {"agree": 2, "disagree": 0}, "on_each_pair's_order": {"agree": 1, "disagree": 0}}, "r²SCAN against r²SCAN+rVV10": {"on_each_member's_sign": {"agree": 2, "disagree": 0}, "on_each_pair's_order": {"agree": 1, "disagree": 0}, "mean_difference": -15.7, "mean_absolute_difference_as_percent_of_the_mean_size": 8.9, "mean_absolute_difference_in_changes_between_members_as_percent_of_their_mean_size": 39.8}, "PBEsol against r²SCAN+rVV10": {"on_each_member's_sign": {"agree": 2, "disagree": 0}, "on_each_pair's_order": {"agree": 1, "disagree": 0}, "mean_difference": -55.6, "mean_absolute_difference_as_percent_of_the_mean_size": 21.7, "mean_absolute_difference_in_changes_between_members_as_percent_of_their_mean_size": 18.2}, "LDA against r²SCAN+rVV10": {"on_each_member's_sign": {"agree": 2, "disagree": 0}, "on_each_pair's_order": {"agree": 1, "disagree": 0}, "mean_difference": -110.0, "mean_absolute_difference_as_percent_of_the_mean_size": 43.1, "mean_absolute_difference_in_changes_between_members_as_percent_of_their_mean_size": 73.2}, "one-shot HSE06 against r²SCAN+rVV10": {"on_each_member's_sign": {"agree": 2, "disagree": 0}, "on_each_pair's_order": {"agree": 1, "disagree": 0}, "mean_difference": -10.1, "mean_absolute_difference_as_percent_of_the_mean_size": 16.5, "mean_absolute_difference_in_changes_between_members_as_percent_of_their_mean_size": 74.2}, "HSE06 against r²SCAN+rVV10": {"on_each_member's_sign": {"agree": 2, "disagree": 0}, "on_each_pair's_order": {"agree": 1, "disagree": 0}, "mean_difference": -12.2, "mean_absolute_difference_as_percent_of_the_mean_size": 16.4, "mean_absolute_difference_in_changes_between_members_as_percent_of_their_mean_size": 73.7}}}, {"quantity": "the film's gap, in eV", "methods_and_checks": ["Single points, in VASP unless another code is named, on r²SCAN+rVV10 structures that the learned potential PET-MAD searched, at 0 K with static nuclei. One-shot HSE06 is HSE06's energy and levels on r²SCAN+rVV10's orbitals, without self-consistency. The crystals' ionisation energies in HSE06, one-shot or self-consistent, against 9 from photoemission on oxides and GaN: 7% off on average (our mark is 10%), and 3 are too large in size; the changes between them are 71% off (mark 50%), and 24 of 27 go the right way. This missed our marks. A search with twice the effort, from another seed, found a lower form, by over 0.02 J/m², in 3 of 34 films with an ending or moved ions that keep their phase. The largest gain was 0.09 J/m², or 8% of their mean surface energy. The records give the forms so found, but a film with no such start may have missed as much. With hydrogen on the faces, the levels depend on which of several nearly tied arrangements is lowest. In 33 of our first 94 watered films with several forms, those within 0.1 eV of each other differed by over 0.5 eV in the vacuum's step, and by up to 1.9 eV, or 30% of an ionisation energy. One-shot gaps are wider than self-consistent ones by 10% in TiO2, 32% in CeO2, and within 5% of them in our other compounds that had both."], "members": [{"member": "n = 1", "note": "It has left its phase, as it was cut, and its middle fits the monoclinic (P2₁/c) crystal.", "r²SCAN+rVV10": 4.41, "one-shot HSE06": 5.34, "HSE06": 5.11}, {"member": "n = 2", "note": "It has left its phase, as it was cut, and its middle fits the monoclinic (P2₁/c) crystal. The first empty level of the film lies so near the vacuum's that it may be a state of the vacuum.", "r²SCAN+rVV10": 3.86, "one-shot HSE06": 4.51, "HSE06": 4.41}], "agreement": {"margin": 0.05, "all methods": {"on_each_member's_sign": {"agree": 2, "disagree": 0}, "on_each_pair's_order": {"agree": 1, "disagree": 0}}, "one-shot HSE06 against r²SCAN+rVV10": {"on_each_member's_sign": {"agree": 2, "disagree": 0}, "on_each_pair's_order": {"agree": 1, "disagree": 0}, "mean_difference": 0.79, "mean_absolute_difference_as_percent_of_the_mean_size": 19.1, "mean_absolute_difference_in_changes_between_members_as_percent_of_their_mean_size": 50.9}, "HSE06 against r²SCAN+rVV10": {"on_each_member's_sign": {"agree": 2, "disagree": 0}, "on_each_pair's_order": {"agree": 1, "disagree": 0}, "mean_difference": 0.625, "mean_absolute_difference_as_percent_of_the_mean_size": 15.1, "mean_absolute_difference_in_changes_between_members_as_percent_of_their_mean_size": 27.3}}}, {"quantity": "the vacuum's level beside the polarisation's negative face, over that beside its positive one, in eV", "methods_and_checks": ["Single points, in VASP unless another code is named, on r²SCAN+rVV10 structures that the learned potential PET-MAD searched, at 0 K with static nuclei. One-shot HSE06 is HSE06's energy and levels on r²SCAN+rVV10's orbitals, without self-consistency. It hasn't been checked against measurements. A search with twice the effort, from another seed, found a lower form, by over 0.02 J/m², in 3 of 34 films with an ending or moved ions that keep their phase. The largest gain was 0.09 J/m², or 8% of their mean surface energy. The records give the forms so found, but a film with no such start may have missed as much. With hydrogen on the faces, the levels depend on which of several nearly tied arrangements is lowest. In 33 of our first 94 watered films with several forms, those within 0.1 eV of each other differed by over 0.5 eV in the vacuum's step, and by up to 1.9 eV, or 30% of an ionisation energy."], "members": [{"member": "n = 1", "note": "It has left its phase, as it was cut, and its middle fits the monoclinic (P2₁/c) crystal.", "r²SCAN+rVV10": 0.97, "r²SCAN": 0.98, "PBEsol": 0.93, "LDA": 0.92}, {"member": "n = 2", "note": "It has left its phase, as it was cut, and its middle fits the monoclinic (P2₁/c) crystal. The first empty level of the film lies so near the vacuum's that it may be a state of the vacuum.", "r²SCAN+rVV10": -0.01, "r²SCAN": -0.01, "PBEsol": -0.01, "LDA": -0.01}], "agreement": {"margin": 0.05, "all methods": {"on_each_member's_sign": {"agree": 1, "disagree": 0, "too_close_to_tell": 1}, "on_each_pair's_order": {"agree": 1, "disagree": 0}}, "r²SCAN against r²SCAN+rVV10": {"on_each_member's_sign": {"agree": 1, "disagree": 0, "too_close_to_tell": 1}, "on_each_pair's_order": {"agree": 1, "disagree": 0}, "mean_difference": 0.005, "mean_absolute_difference_as_percent_of_the_mean_size": 1.0, "mean_absolute_difference_in_changes_between_members_as_percent_of_their_mean_size": 1.0}, "PBEsol against r²SCAN+rVV10": {"on_each_member's_sign": {"agree": 1, "disagree": 0, "too_close_to_tell": 1}, "on_each_pair's_order": {"agree": 1, "disagree": 0}, "mean_difference": -0.02, "mean_absolute_difference_as_percent_of_the_mean_size": 4.1, "mean_absolute_difference_in_changes_between_members_as_percent_of_their_mean_size": 4.1}, "LDA against r²SCAN+rVV10": {"on_each_member's_sign": {"agree": 1, "disagree": 0, "too_close_to_tell": 1}, "on_each_pair's_order": {"agree": 1, "disagree": 0}, "mean_difference": -0.025, "mean_absolute_difference_as_percent_of_the_mean_size": 5.1, "mean_absolute_difference_in_changes_between_members_as_percent_of_their_mean_size": 5.1}}}]}